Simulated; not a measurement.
{"formula": "RbGdMo2O8", "space_group": "P-3m1", "property": "orbital make-up of the electronic states", "method": {"name": "r²SCAN, with Löwdin's projections of the states", "program": "our DFT code", "known_error": "In our tests on 61 crystals, our DFT code and VASP agreed within 0.05 eV on a centre and 1 point on a share nine times in ten, but another choice of orbitals often changes a share by 10 to 60% of itself, and typically moves a centre by 0.1 eV, or by 0.3 for an early metal's d and 0.7 for a metal's p."}, "notes": ["Our DFT code projects the states on free atoms' orbitals, made orthogonal by Löwdin's method, and our own script averages over energy, so counts and shares are approximate.", "A shell's centre is the mean energy of the middle 80% of its filled states, over all its element's atoms, and its marks are the means around their 10% and 90% points. Its count includes its share of the bonds, so a formally empty shell has one too.", "What a shell has below the lowest energy that is counted, as in the 2s bands of N, O and F, is left out, so its count can be short.", "r²SCAN puts Gd's filled 4f states about 3 eV too high, and its empty ones too low.", "Energies are from the valence-band top, and states are counted down to −12 eV, or −17 for Rb 4p. A shell may have gaps between its marks, so its centre is a mean and needn't be a level. Weight in a distant band can pull a mark far out, and the centre too.", "The shares of the highest filled and the lowest empty state are means over any states that are degenerate with them. Those within 0.3 eV can differ, since a flatter band nearby can outweigh that state.", "The rest of the states lies in shells that aren't named, such as most elements' outer s, or in no orbital, as between the atoms. Most metals' empty p shells aren't projected on, so their neighbours' counts and shares take in part of that weight.", "The d shell of Gd is wide enough to take in part of the neighbours' states, so its weight in the filled states can be too high.", "These states are calculated without spin–orbit coupling, which would split Gd 4f and Rb 4p.", "The remaining notes are on the crystal's structure and ground state.", "In a wide-gap oxide of Ti, V, Nb, Ta, Mo or W, the gap in r²SCAN is typically 0 to 15% below the measured edge of absorption, by our tests.", "r²SCAN can choose the wrong magnetic order, or give one to a crystal that really has none."], "caution": "The crystal's structure or ground state is in some doubt; see the notes after the results.", "structure": {"cell": {"a": 6.009, "c": 7.753}, "sites": [["Rb", "1a", 0, 0, 0], ["Gd", "1b", 0, 0, 0.5], ["Mo", "2d", "1/3", "2/3", 0.2418], ["O", "2d", "1/3", "2/3", 0.0198], ["O", "6i", 0.1714, 0.8286, 0.3163]], "relaxed_in": "r²SCAN", "starting_structure": "a calculated one from the Open Quantum Materials Database"}, "values": {"filled_shells": {"Rb 4p": {"electrons_per_atom": 6.0, "centre_eV": -7.93, "lower_mark_eV": -7.9, "upper_mark_eV": -7.9}, "Gd 5d": {"electrons_per_atom": 1.1, "centre_eV": -2.33, "lower_mark_eV": -3.8, "upper_mark_eV": -0.7}, "Gd 4f": {"electrons_per_atom": 7.1, "centre_eV": -1.6, "lower_mark_eV": -2.1, "upper_mark_eV": -0.9}, "Mo 4d": {"electrons_per_atom": 3.4, "centre_eV": -3.18, "lower_mark_eV": -3.8, "upper_mark_eV": -2.6}, "O 2p": {"electrons_per_atom": 4.8, "centre_eV": -1.48, "lower_mark_eV": -3.5, "upper_mark_eV": -0.2}}, "shares_within_0.3_eV_of_the_valence_band_top_percent": {"O 2p": 95, "Gd 4f": 3, "the rest": 1}, "shares_within_0.3_eV_of_the_conduction_band_bottom_percent": {"Mo 4d": 51, "O 2p": 27, "Gd 5d": 16, "Gd 4f": 1, "the rest": 5}, "shares_of_the_highest_filled_state_percent": {"O 2p": 99, "the rest": 1}, "shares_of_the_lowest_empty_state_percent": {"Mo 4d": 52, "Gd 5d": 22, "O 2p": 22, "the rest": 4}, "other_spins_edge_below_the_valence_band_top_eV": 0.0, "other_spins_edge_above_the_conduction_band_bottom_eV": 0.14, "top_and_bottom_have_opposite_spins": false}, "ground_state": {"method": "r²SCAN", "program": "our DFT code", "energy_above_hull_meV_per_atom": 38, "magnetic_order": "ferromagnetic", "kind_of_order_is_decided_in_this_method": false}, "notes_on_the_results": {"notes": ["The highest energy at which Rb 4p holds most of the states is −7.90 eV, and the next band begins 3.90 eV above that.", "The remaining notes are on the crystal's structure and ground state.", "The crystal lies 38 meV per atom above another structure of this formula, one from the Materials Project in space group Pbcn.", "The magnetic order is undecided, since the lowest states are too close to rank with confidence.", "The gap depends on the order: in r²SCAN and on the same k-points, another state, with opposed spins and no net moment, has a gap that is 0.06 eV wider."]}, "run_times": {"this_property": ["Our DFT code, r²SCAN single point with density of states (12 atoms, 100 k-points, 847-point k-mesh for the density of states, spin-polarised): 41 s on 16 vCPUs (Intel Xeon)."]}}